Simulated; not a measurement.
{"material": "TiRh₃ on AlGaN₂(0001)", "family": "contacts to nitride semiconductors", "design": {"semiconductor": "AlGaN2", "face": "(0001)", "contact": "TiRh3"}, "name": "TiRh₃ on AlGaN₂(0001)", "semiconductor": "AlGaN2", "semiconductor_face": "(0001)", "contact": "TiRh3", "contact_structure": "relaxed from COD 1537861", "contact_space_group": "Pm-3m", "spin": "none, so any magnetic order is left out", "terminating_element": null, "segregated_element": null, "method": "Periodic cells of alternating semiconductor and contact, each with two interfaces and its own orientation of the contact, which takes the strain. The learned potential PET-MAD chose each cell's endings and arrangement. Our DFT code then relaxed all but the semiconductor's middle in r²SCAN (PAW, 480 eV). A barrier joins r²SCAN's Fermi level to the bulk's HSE06 band edges through the electrostatic potential in that middle, with spin–orbit coupling in the valence edge. It is the named face's, and the interface energy is the mean of that face's and the opposite one's. The interface energy is against the bulk semiconductor and the strained contact, whose strain energy is the learned potential's, at the chemical potentials given, which are in the middle of any range that is left free, and against the pure element for any added atoms. That with no reservoir has each cell at the potentials that favour it least, of those that the two crystals allow with the difference between the two mixed elements held as given. A relaxation has settled once its forces are under 0.12 eV/Å and the next step promises under 0.03 eV, or once they are under 0.35 eV/Å and two steps have gained under 0.03 eV.", "check_against_measurements": {"summary": "This method failed its comparison with measurements on such contacts. Against published electron barriers of 13 contacts on GaN and AlN, it was 1.16 eV off (root mean square), though studies of n-type and p-type layers differ by more than that among themselves. Within one study, the difference between two contacts was 1.00 eV off, which is worse than the 0.42 eV of predicting none. AlGaN₂, BN, most compounds and interface energies are unchecked. That comparison came before the search was made to favour stoichiometric faces, and a rerun of most of its cases was still worse than predicting none. The calculated gaps of GaN and AlN are 3.15 and 5.61 eV, against a measured 3.43 (Liu et al., MRS Proceedings) and 6.02 (Physical Review B 82, 075208, 2010). So these values are this method's, and aren't known to be a real contact's.", "properties": {}}, "notes": ["across this face the ordered alloy is a stack of pure planes, and each face is tried with only three of its four endings, so which parent compound's layer the contact meets, and a surplus of up to a plane, needn't be a preference", "on this polar face the barrier is rough, as the potential's slope in the semiconductor's middle is followed in a straight line to the face", "every interface is clean and at 0 K; the search lets the outer 3 to 4 Å of each crystal mix, which for a reactive metal can take up most or all of the contact, as that may be only 11 Å thick", "the search is short and can miss the lowest arrangement, and the barriers have no image lowering or band bending", "the k-mesh is shifted to leave out the zone's centre, so states at a band's very edge aren't sampled; a negative barrier means that the Fermi level lies in the band, and its size is rough", "VASP supplied the band edges' small steps from the k-mesh to the true extrema, and the spin–orbit shift", "the two mixed elements' chemical potentials differ as the energies of formation of AlN and GaN do, or as nearly as the contact allows", "in choosing the cells, any more or less N than a stoichiometric face has was priced at whichever end of the semiconductor's range of chemical potentials favours it least", "AlGaN₂ is an ordered crystal, which stands for the alloy with equal parts", "the search could add or remove outer atoms, so the element that meets the contact needn't be the one that usually ends this face"], "electron_barrier_eV": 2.31, "hole_barrier_eV": 1.87, "hse06_band_gap_eV": 4.18, "interface_energy_J_per_m2": 1.53, "interface_energy_with_no_reservoir_J_per_m2": 2.45, "values_are": "means over the cells", "cells_without_a_result": 0, "barrier_standard_error_eV": 0.27, "barrier_standard_error_is": "from these cells' scatter", "chemical_potentials_against_the_elements_eV": {"Al": -2.6, "Ga": -0.65, "N": -0.65, "Ti": -1.35, "Rh": -0.45}, "cells": [{"contact_face": "(111)", "contact_strains_percent": [0.8, 0.8], "area_angstrom2": 25.7, "formula": "Al12Ga15N27Rh15Ti8", "electron_barrier_eV": 2.04, "hole_barrier_eV": 2.14, "interface_energy_J_per_m2": 1.5, "rough_electron_barrier_at_the_opposite_face_eV": 1.81, "k_mesh": [6, 6, 1], "largest_force_eV_per_angstrom": 0.123, "relaxation_settled": true, "thickest_mixed_layer_angstrom": 0.0, "contact_atoms": 23, "contact_atoms_over_3.6_angstrom_from_the_semiconductors": 16, "structure_from_the_learned_potential": {"lattice_angstrom": [[0.0, 5.448, 0.0], [-4.718, -2.724, 0.0], [1.345, 1.428, 36.338]], "species": ["Ti", "Rh", "Rh", "Rh", "Ti", "Ti", "Rh", "N", "N", "N", "Ga", "Ga", "Ga", "N", "N", "N", "Al", "Al", "Al", "N", "N", "N", "Ga", "Ga", "Ga", "N", "N", "N", "Al", "Al", "Al", "N", "N", "N", "Ga", "Ga", "Ga", "N", "N", "N", "Al", "Al", "Al", "N", "N", "N", "Ga", "Ga", "Ga", "Al", "N", "N", "N", "Al", "Al", "N", "N", "Ga", "N", "Ga", "Ga", "Ti", "Rh", "Rh", "Ti", "Rh", "Rh", "Rh", "Ti", "Ti", "Rh", "Rh", "Rh", "Ti", "Rh", "Rh", "Rh"], "cartesian_positions_angstrom": [[-2.094, 2.446, -14.712], [-4.328, 1.138, -14.557], [-4.362, -1.52, -14.477], [-1.979, -0.27, -14.47], [-0.299, -0.169, -12.531], [-3.439, -0.153, -12.49], [-1.126, 2.94, -12.487], [-0.003, 0.005, -10.545], [-3.141, -0.007, -10.53], [-1.587, 2.716, -10.45], [-3.15, 1.818, -9.868], [-1.577, 4.525, -9.837], [-0.02, 1.808, -9.836], [-3.15, 1.813, -7.911], [-1.572, -0.902, -7.895], [-4.712, -0.913, -7.894], [-1.575, 2.722, -7.319], [-3.145, 0.003, -7.311], [0.003, -0.002, -7.308], [-3.147, 0.002, -5.429], [-0.0, -0.0, -5.428], [-1.575, 2.724, -5.434], [-4.719, -0.907, -4.755], [-1.574, 4.54, -4.755], [-3.146, 1.817, -4.753], [-4.718, -0.908, -2.798], [-1.573, 4.54, -2.798], [-3.145, 1.816, -2.798], [-3.145, 0.0, -2.226], [0.0, 0.0, -2.226], [-1.573, 2.724, -2.226], [-3.145, 0.0, -0.334], [0.0, 0.0, -0.334], [-1.573, 2.724, -0.334], [-4.718, -0.908, 0.334], [-1.573, 4.54, 0.334], [-3.145, 1.816, 0.334], [-4.718, -0.908, 2.3], [-1.573, 4.54, 2.3], [-3.145, 1.816, 2.3], [-3.145, 0.0, 2.872], [0.0, 0.0, 2.872], [-1.573, 2.724, 2.872], [-3.146, 0.0, 4.776], [-0.001, 0.002, 4.766], [-1.575, 2.724, 4.765], [-4.725, -0.909, 5.428], [-1.566, 4.537, 5.425], [-3.148, 1.823, 5.427], [-4.72, 2.732, 7.98], [-4.727, -0.909, 7.398], [-1.558, 4.533, 7.395], [-3.149, 1.825, 7.398], [-1.579, 2.723, 7.978], [-3.137, -0.005, 7.916], [-1.599, 2.716, 9.905], [-3.122, -0.015, 9.78], [-3.191, 1.741, 10.528], [-4.724, 2.752, 9.91], [-1.591, 4.548, 10.62], [-4.679, -0.829, 10.531], [-4.291, 3.077, 12.854], [-4.068, 0.536, 12.926], [-1.795, 4.674, 13.09], [-1.669, 2.165, 12.859], [-2.984, 2.606, 14.971], [-0.582, 1.265, 14.966], [-2.968, -0.091, 15.299], [-0.585, 3.939, 15.256], [-2.227, 1.201, 17.33], [-4.594, -0.199, 17.385], [-2.24, 3.883, 17.374], [-4.6, 2.552, 17.341], [-3.783, -1.527, 19.564], [-1.454, -0.188, 19.57], [-3.814, 1.192, 19.552], [-1.437, 2.519, 19.569]]}, "structure_relaxed_in_r2scan": {"lattice_angstrom": [[0.0, 5.448, 0.0], [-4.718, -2.724, 0.0], [1.229, 1.014, 36.337]], "species": ["Ti", "Rh", "Rh", "Rh", "Ti", "Ti", "Rh", "N", "N", "N", "Ga", "Ga", "Ga", "N", "N", "N", "Al", "Al", "Al", "N", "N", "N", "Ga", "Ga", "Ga", "N", "N", "N", "Al", "Al", "Al", "N", "N", "N", "Ga", "Ga", "Ga", "N", "N", "N", "Al", "Al", "Al", "N", "N", "N", "Ga", "Ga", "Ga", "Al", "N", "N", "N", "Al", "Al", "N", "N", "Ga", "N", "Ga", "Ga", "Ti", "Rh", "Rh", "Ti", "Rh", "Rh", "Rh", "Ti", "Ti", "Rh", "Rh", "Rh", "Ti", "Rh", "Rh", "Rh"], "cartesian_positions_angstrom": [[-2.108, 2.671, -14.724], [-4.363, 1.309, -14.515], [-4.393, -1.382, -14.499], [-2.021, -0.061, -14.487], [-0.347, -0.049, -12.536], [-3.443, -0.063, -12.477], [-1.061, 2.809, -12.482], [-0.008, -0.008, -10.551], [-3.139, -0.011, -10.522], [-1.587, 2.716, -10.439], [-3.154, 1.815, -9.87], [-1.574, 4.52, -9.844], [-0.019, 1.8, -9.848], [-3.153, 1.808, -7.898], [-1.572, -0.904, -7.883], [-4.71, -0.92, -7.884], [-1.574, 2.718, -7.325], [-3.146, -0.002, -7.312], [0.002, -0.006, -7.307], [-3.147, -0.002, -5.421], [0.0, -0.006, -5.418], [-1.572, 2.72, -5.429], [-4.719, -0.911, -4.759], [-1.574, 4.536, -4.759], [-3.143, 1.814, -4.757], [-4.718, -0.908, -2.798], [-1.573, 4.54, -2.798], [-3.145, 1.816, -2.798], [-3.145, 0.0, -2.226], [0.0, 0.0, -2.226], [-1.573, 2.724, -2.226], [-3.145, 0.0, -0.334], [0.0, 0.0, -0.334], [-1.573, 2.724, -0.334], [-4.718, -0.908, 0.334], [-1.573, 4.54, 0.334], [-3.145, 1.816, 0.334], [-4.718, -0.908, 2.3], [-1.573, 4.54, 2.3], [-3.145, 1.816, 2.3], [-3.145, 0.0, 2.872], [0.0, 0.0, 2.872], [-1.573, 2.724, 2.872], [-3.136, 0.008, 4.774], [0.006, 0.01, 4.768], [-1.566, 2.733, 4.752], [-4.722, -0.893, 5.428], [-1.561, 4.536, 5.431], [-3.129, 1.835, 5.426], [-4.702, 2.749, 7.938], [-4.725, -0.878, 7.388], [-1.552, 4.532, 7.394], [-3.116, 1.85, 7.384], [-1.564, 2.736, 8.049], [-3.127, 0.022, 7.909], [-1.573, 2.726, 10.048], [-3.112, 0.03, 9.752], [-3.258, 1.769, 10.586], [-4.704, 2.77, 9.802], [-1.56, 4.664, 10.579], [-4.587, -0.885, 10.552], [-4.159, 3.463, 13.216], [-3.967, 0.801, 12.877], [-1.731, 4.931, 13.034], [-1.519, 2.592, 12.53], [-3.141, 2.29, 15.094], [-0.881, 0.969, 15.157], [-3.252, -0.432, 15.167], [-0.772, 3.73, 15.249], [-2.449, 0.92, 17.383], [-4.776, -0.423, 17.378], [-2.412, 3.665, 17.344], [-4.763, 2.32, 17.373], [-3.944, -1.762, 19.552], [-1.627, -0.4, 19.566], [-3.98, 0.96, 19.558], [-1.632, 2.319, 19.554]]}}, {"contact_face": "(100)", "contact_strains_percent": [0.8, -3.0], "area_angstrom2": 42.8, "formula": "Al20Ga25N45Rh29Ti12", "electron_barrier_eV": 2.57, "hole_barrier_eV": 1.61, "interface_energy_J_per_m2": 1.55, "rough_electron_barrier_at_the_opposite_face_eV": 1.86, "k_mesh": [6, 4, 1], "largest_force_eV_per_angstrom": 0.09, "relaxation_settled": true, "thickest_mixed_layer_angstrom": 0.0, "contact_atoms": 41, "contact_atoms_over_3.6_angstrom_from_the_semiconductors": 30, "structure_from_the_learned_potential": {"lattice_angstrom": [[0.0, 5.448, 0.0], [-7.864, -2.724, 0.0], [-2.636, 0.315, 36.896]], "species": ["Rh", "Rh", "Rh", "Rh", "Rh", "Rh", "Ti", "Ti", "Ti", "Rh", "Rh", "N", "N", "N", "N", "N", "Ga", "Ga", "Ga", "Ga", "Ga", "N", "N", "N", "N", "N", "Al", "Al", "Al", "Al", "Al", "N", "N", "N", "N", "N", "Ga", "Ga", "Ga", "Ga", "Ga", "N", "N", "N", "N", "N", "Al", "Al", "Al", "Al", "Al", "N", "N", "N", "N", "N", "Ga", "Ga", "Ga", "Ga", "Ga", "N", "N", "N", "N", "N", "Al", "Al", "Al", "Al", "Al", "N", "N", "N", "N", "N", "Ga", "Ga", "Ga", "Ga", "Ga", "N", "N", "N", "N", "N", "Al", "Al", "Al", "Al", "Al", "N", "N", "N", "N", "N", "Ga", "Ga", "Ga", "Ga", "Ga", "Rh", "Rh", "Rh", "Ti", "Ti", "Ti", "Rh", "Rh", "Rh", "Rh", "Rh", "Rh", "Ti", "Ti", "Ti", "Rh", "Rh", "Rh", "Rh", "Rh", "Rh", "Rh", "Rh", "Rh", "Ti", "Ti", "Ti", "Rh", "Rh", "Rh"], "cartesian_positions_angstrom": [[-0.788, 4.129, -14.372], [-0.784, 1.404, -14.373], [-3.42, 1.388, -14.269], [-6.016, 1.386, -14.264], [-6.015, -1.318, -14.256], [-3.423, 4.134, -14.255], [-4.717, 2.744, -12.54], [-7.097, 0.05, -12.444], [-2.338, 0.054, -12.444], [-7.482, 2.758, -12.446], [-1.958, 2.757, -12.447], [-3.113, -0.006, -10.586], [-6.324, -0.007, -10.586], [-4.72, 2.719, -10.535], [-1.561, 2.72, -10.435], [-0.014, -0.004, -10.434], [-4.718, -0.89, -9.927], [-6.288, 1.803, -9.864], [-3.149, 1.804, -9.865], [-1.571, 4.521, -9.799], [-0.004, 1.797, -9.798], [-4.718, -0.901, -7.954], [-6.287, 1.81, -7.908], [-3.15, 1.81, -7.908], [-1.578, 4.54, -7.867], [-7.859, -0.908, -7.867], [-4.718, 2.731, -7.336], [-6.28, 0.001, -7.315], [-3.156, 0.001, -7.315], [-7.857, 2.717, -7.3], [-1.58, 2.718, -7.3], [-6.286, 0.0, -5.432], [-3.153, 0.0, -5.432], [-4.719, 2.73, -5.446], [0.002, -0.002, -5.422], [-1.577, 2.722, -5.421], [-7.862, -0.907, -4.755], [-4.719, -0.909, -4.753], [-6.286, 1.817, -4.756], [-1.576, 4.541, -4.755], [-3.152, 1.817, -4.756], [-7.864, -0.908, -2.798], [-4.718, -0.908, -2.798], [-6.291, 1.816, -2.798], [-1.573, 4.54, -2.798], [-3.145, 1.816, -2.798], [-6.291, 0.0, -2.226], [-3.145, 0.0, -2.226], [-4.718, 2.724, -2.226], [0.0, 0.0, -2.226], [-1.573, 2.724, -2.226], [-6.291, 0.0, -0.334], [-3.145, 0.0, -0.334], [-4.718, 2.724, -0.334], [0.0, 0.0, -0.334], [-1.573, 2.724, -0.334], [-7.864, -0.908, 0.334], [-4.718, -0.908, 0.334], [-6.291, 1.816, 0.334], [-1.573, 4.54, 0.334], [-3.145, 1.816, 0.334], [-7.864, -0.908, 2.3], [-4.718, -0.908, 2.3], [-6.291, 1.816, 2.3], [-1.573, 4.54, 2.3], [-3.145, 1.816, 2.3], [-6.291, 0.0, 2.872], [-3.145, 0.0, 2.872], [-4.718, 2.724, 2.872], [0.0, 0.0, 2.872], [-1.573, 2.724, 2.872], [-6.296, -0.001, 4.77], [-3.142, -0.001, 4.77], [-4.719, 2.72, 4.765], [-0.003, 0.005, 4.768], [-1.571, 2.729, 4.768], [-7.87, -0.906, 5.439], [-4.719, -0.91, 5.418], [-6.297, 1.818, 5.423], [-1.568, 4.542, 5.439], [-3.141, 1.818, 5.422], [-3.138, 1.816, 7.386], [-6.298, 1.817, 7.386], [-4.718, -0.919, 7.38], [-1.56, 4.547, 7.413], [-0.012, 1.823, 7.414], [-4.718, 2.705, 7.937], [-3.148, 0.0, 7.94], [-6.288, 0.001, 7.942], [-1.586, 2.736, 7.99], [-7.85, -2.711, 7.992], [-3.172, -0.021, 9.828], [-6.266, -0.02, 9.83], [-4.72, 2.645, 9.832], [-1.617, 2.768, 9.916], [-7.824, -2.68, 9.92], [-4.719, -1.001, 10.487], [-0.013, 1.898, 10.588], [-1.564, 4.619, 10.589], [-3.162, 1.756, 10.606], [-6.278, 1.758, 10.609], [-4.727, 3.155, 12.758], [-2.145, 0.344, 12.83], [-7.318, 0.345, 12.832], [-7.408, -2.398, 13.0], [-2.052, 3.052, 13.004], [-4.733, 0.387, 13.106], [-6.043, -1.017, 14.793], [-0.799, 4.425, 14.789], [-0.801, 1.699, 14.791], [-3.42, -1.018, 14.798], [-3.421, 1.743, 14.811], [-6.043, 1.746, 14.809], [-4.73, 0.359, 16.776], [-2.11, 3.078, 16.8], [-7.355, -2.371, 16.81], [-4.73, 3.091, 16.768], [-2.112, 0.346, 16.751], [-7.351, 0.346, 16.746], [-3.421, 1.717, 18.703], [-0.798, 4.435, 18.697], [-6.045, -1.002, 18.701], [-6.045, 1.711, 18.697], [-3.421, -1.004, 18.708], [-0.797, 1.716, 18.696], [-4.714, 0.356, 20.618], [-2.132, 3.08, 20.614], [-7.352, -2.37, 20.573], [-4.755, 3.082, 20.649], [-2.088, 0.357, 20.65], [-7.356, 0.35, 20.682]]}, "structure_relaxed_in_r2scan": {"lattice_angstrom": [[0.0, 5.448, 0.0], [-7.864, -2.724, 0.0], [-2.645, 0.308, 36.887]], "species": ["Rh", "Rh", "Rh", "Rh", "Rh", "Rh", "Ti", "Ti", "Ti", "Rh", "Rh", "N", "N", "N", "N", "N", "Ga", "Ga", "Ga", "Ga", "Ga", "N", "N", "N", "N", "N", "Al", "Al", "Al", "Al", "Al", "N", "N", "N", "N", "N", "Ga", "Ga", "Ga", "Ga", "Ga", "N", "N", "N", "N", "N", "Al", "Al", "Al", "Al", "Al", "N", "N", "N", "N", "N", "Ga", "Ga", "Ga", "Ga", "Ga", "N", "N", "N", "N", "N", "Al", "Al", "Al", "Al", "Al", "N", "N", "N", "N", "N", "Ga", "Ga", "Ga", "Ga", "Ga", "N", "N", "N", "N", "N", "Al", "Al", "Al", "Al", "Al", "N", "N", "N", "N", "N", "Ga", "Ga", "Ga", "Ga", "Ga", "Rh", "Rh", "Rh", "Ti", "Ti", "Ti", "Rh", "Rh", "Rh", "Rh", "Rh", "Rh", "Ti", "Ti", "Ti", "Rh", "Rh", "Rh", "Rh", "Rh", "Rh", "Rh", "Rh", "Rh", "Ti", "Ti", "Ti", "Rh", "Rh", "Rh"], "cartesian_positions_angstrom": [[-0.785, 4.124, -14.45], [-0.782, 1.398, -14.442], [-3.412, 1.378, -14.244], [-6.013, 1.384, -14.26], [-6.016, -1.318, -14.237], [-3.42, 4.126, -14.253], [-4.714, 2.731, -12.601], [-7.106, 0.054, -12.484], [-2.324, 0.023, -12.482], [-7.587, 2.752, -12.412], [-1.847, 2.765, -12.415], [-3.102, -0.002, -10.599], [-6.335, -0.005, -10.6], [-4.719, 2.713, -10.575], [-1.564, 2.73, -10.376], [-0.013, 0.001, -10.374], [-4.718, -0.891, -9.969], [-6.286, 1.803, -9.879], [-3.153, 1.804, -9.879], [-1.576, 4.532, -9.781], [-0.002, 1.807, -9.788], [-4.718, -0.904, -7.962], [-6.282, 1.808, -7.901], [-3.155, 1.808, -7.901], [-1.584, 4.545, -7.838], [-7.854, -0.903, -7.842], [-4.718, 2.732, -7.341], [-6.275, 0.001, -7.317], [-3.163, 0.001, -7.315], [-7.855, 2.719, -7.304], [-1.581, 2.718, -7.304], [-6.283, 0.0, -5.424], [-3.154, 0.001, -5.423], [-4.718, 2.732, -5.44], [0.004, -0.004, -5.414], [-1.577, 2.719, -5.414], [-7.861, -0.908, -4.759], [-4.718, -0.91, -4.753], [-6.285, 1.816, -4.758], [-1.576, 4.54, -4.76], [-3.152, 1.817, -4.758], [-7.864, -0.908, -2.798], [-4.718, -0.908, -2.798], [-6.291, 1.816, -2.798], [-1.573, 4.54, -2.798], [-3.145, 1.816, -2.798], [-6.291, 0.0, -2.226], [-3.145, 0.0, -2.226], [-4.718, 2.724, -2.226], [0.0, 0.0, -2.226], [-1.573, 2.724, -2.226], [-6.291, 0.0, -0.334], [-3.145, 0.0, -0.334], [-4.718, 2.724, -0.334], [0.0, 0.0, -0.334], [-1.573, 2.724, -0.334], [-7.864, -0.908, 0.334], [-4.718, -0.908, 0.334], [-6.291, 1.816, 0.334], [-1.573, 4.54, 0.334], [-3.145, 1.816, 0.334], [-7.864, -0.908, 2.3], [-4.718, -0.908, 2.3], [-6.291, 1.816, 2.3], [-1.573, 4.54, 2.3], [-3.145, 1.816, 2.3], [-6.291, 0.0, 2.872], [-3.145, 0.0, 2.872], [-4.718, 2.724, 2.872], [0.0, 0.0, 2.872], [-1.573, 2.724, 2.872], [-6.294, 0.002, 4.763], [-3.139, 0.001, 4.762], [-4.717, 2.723, 4.759], [-0.001, 0.008, 4.762], [-1.568, 2.731, 4.762], [-7.867, -0.904, 5.445], [-4.717, -0.906, 5.422], [-6.295, 1.82, 5.427], [-1.565, 4.544, 5.443], [-3.138, 1.821, 5.425], [-3.133, 1.824, 7.376], [-6.297, 1.823, 7.379], [-4.715, -0.91, 7.373], [-1.558, 4.552, 7.406], [-0.007, 1.828, 7.41], [-4.715, 2.715, 7.94], [-3.145, 0.008, 7.952], [-6.283, 0.008, 7.959], [-1.582, 2.741, 8.002], [-7.848, -2.708, 8.004], [-3.162, -0.011, 9.826], [-6.258, -0.009, 9.837], [-4.711, 2.664, 9.811], [-1.602, 2.761, 9.912], [-7.824, -2.688, 9.916], [-4.705, -0.992, 10.529], [0.003, 1.89, 10.6], [-1.565, 4.613, 10.6], [-3.164, 1.77, 10.608], [-6.258, 1.778, 10.615], [-4.734, 3.073, 12.775], [-2.152, 0.342, 12.84], [-7.335, 0.344, 12.84], [-7.39, -2.388, 13.034], [-2.09, 3.059, 13.036], [-4.742, 0.329, 13.127], [-6.05, -1.04, 14.784], [-0.803, 4.426, 14.787], [-0.814, 1.698, 14.782], [-3.424, -1.037, 14.796], [-3.435, 1.711, 14.822], [-6.049, 1.714, 14.814], [-4.74, 0.341, 16.766], [-2.114, 3.063, 16.77], [-7.364, -2.386, 16.778], [-4.734, 3.077, 16.754], [-2.12, 0.336, 16.746], [-7.363, 0.331, 16.737], [-3.429, 1.703, 18.687], [-0.8, 4.421, 18.672], [-6.056, -1.014, 18.678], [-6.055, 1.702, 18.673], [-3.429, -1.019, 18.689], [-0.8, 1.703, 18.678], [-4.718, 0.344, 20.569], [-2.141, 3.062, 20.571], [-7.358, -2.386, 20.54], [-4.766, 3.069, 20.612], [-2.089, 0.341, 20.61], [-7.362, 0.341, 20.665]]}}], "notes_on_the_results": {"notes": ["the search could add or remove atoms at the chemical potentials given, as if from a reservoir, and the interface energy includes what that gained; had the two crystals been their only source, with pure elements left over or the alloy's proportions shifted, the same cells would give 2.45 J/m², or less if those elements reacted in turn"]}, "run_times": ["structure search with the learned potential PET-MAD, 2 runs (77 to 131 atoms): 597 to 1,112 s each on 16 vCPUs (AMD EPYC).", "r²SCAN relaxation in our DFT code, 2 runs (77 to 131 atoms): 257 to 296 s each on 16 vCPUs (AMD EPYC).", "r²SCAN single point in our DFT code (77 atoms): 453 s on 16 vCPUs (Intel Xeon).", "r²SCAN single point in our DFT code (131 atoms): 208 s on 16 vCPUs (AMD EPYC)."]}